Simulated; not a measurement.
{"material": "amorphous Y₀.₆Al₀.₄O₁.₀₉N₀.₂₇ on GaN", "family": "amorphous insulators on GaN and silicon carbide", "design": {"channel": "GaN", "host": "Y", "guest": "Al", "share": 0.4, "nitrogen": 0.2}, "what": "one periodic stack of amorphous Y₀.₆Al₀.₄O₁.₀₉N₀.₂₇ and GaN(0001), with two interfaces", "formula": "Al20Ga120Y30H18N136O60", "method": "Quenched from the melt with the learned potential PET-MAD, and partly relaxed in r²SCAN with the channel's inner planes held. The barriers use this stack's line-up, HSE06 edges for the channel, and dielectric-dependent PBE0 edges for the vibrating glass. The channel is two mirrored halves, whose backs are capped with hydrogen and face each other across a gap.", "check_against_measurements": {"summary": "Barriers for holes were compared with 18 photoemission values from three groups, mostly of simple oxides on GaN. A change of insulator within one group's values was 0.63 eV off, against 1.03 eV for predicting no change, but among the metal oxides alone it was hardly better than predicting no change. Barriers for electrons failed the same check (1.6 eV off, no better than no change), and oxynitrides, the interface's own dipole and the other properties are unchecked.", "properties": {"barrier for holes": {"bar": "missed, with an error in a change of 0.63 eV, where 0.5 was allowed and predicting no change gives 1.03", "least_change_taken_as_resolved": "0.65 eV"}}, "failed": {"barrier for electrons": "an error in a change of 1.63 eV, against a bar of 0.50 and 1.60 for predicting no change"}}, "known_limit": "Against 12 measured cases on GaN and SiC, ten of this method's conduction edges were within about 0.8 eV, as often high as low. MgO's was about 3 eV too low, and that of an oxide of Al and Ti 1.5 eV too high. So a change in the barrier for electrons between insulators was no better than predicting none.", "caveats": ["By our own rule, a cell is partly crystallised if its cations' strongest Bragg peak is over half a perfect crystal's. Glassy ones have 0.15 to 0.4 of it, and some lie between.", "The hybrid's gaps of these glasses can miss those of real films by about 2 eV either way. Silica's is 9.9 eV against a measured 8.9 (Afanas'ev and Stesmans, 2000), and MgO's barriers on GaN are 2.3 eV for holes and 0.1 for electrons, against a measured 1.2 and 2.8 (Supardan and colleagues, 2019)."], "quench_ps": 13.8, "partly_crystallised": false, "strongest_bragg_peak_of_the_cations": 0.162, "barriers_ev": {"electrons": 0.893, "holes": 0.675}, "r2scan_gap_at_one_k_point_ev": 1.539, "largest_force_left_ev_angstrom": 0.072, "structure_from_learned_potential": {"lattice_angstrom": [[9.567, 5.524, 0.0], [-9.567, 5.524, 0.0], [0.0, 0.0, 47.419]], "sites_fractional": [["Ga", 0.9966, 0.4951, 0.5903], ["Ga", 0.1676, 0.8346, 0.5914], ["Ga", 0.0003, 0.0028, 0.5902], ["Ga", 0.1703, 0.3365, 0.5922], ["Ga", 0.3336, 0.6695, 0.5941], ["Ga", 0.335, 0.1701, 0.5924], ["Ga", 0.5009, 0.5049, 0.5902], ["Ga", 0.665, 0.8344, 0.5916], ["Ga", 0.4996, 0.0059, 0.5944], ["Ga", 0.6675, 0.337, 0.5902], ["Ga", 0.832, 0.6692, 0.5925], ["Ga", 0.8347, 0.1665, 0.5892], ["N", 0.1655, 0.6649, 0.579], ["N", 0.3345, 0.0028, 0.5787], ["N", 0.1686, 0.1693, 0.5778], ["N", 0.3336, 0.5042, 0.5784], ["N", 0.4988, 0.8382, 0.5796], ["N", 0.5002, 0.3365, 0.5775], ["N", 0.6676, 0.6704, 0.578], ["N", 0.8316, 0.9989, 0.5774], ["N", 0.667, 0.168, 0.5786], ["N", 0.8339, 0.5033, 0.578], ["N", 0.0, 0.8349, 0.5785], ["N", 0.002, 0.3325, 0.5773], ["Ga", 0.1673, 0.6665, 0.5374], ["Ga", 0.334, 0.0007, 0.5374], ["Ga", 0.1674, 0.1674, 0.5369], ["Ga", 0.3331, 0.5008, 0.5372], ["Ga", 0.4995, 0.8341, 0.5378], ["Ga", 0.4994, 0.3334, 0.5367], ["Ga", 0.6671, 0.6673, 0.5368], ["Ga", 0.833, 0.9993, 0.5364], ["Ga", 0.6658, 0.1661, 0.537], ["Ga", 0.8334, 0.5007, 0.5368], ["Ga", 1.0, 0.8333, 0.5371], ["Ga", 0.0009, 0.3333, 0.5364], ["N", 0.0, 0.5, 0.5234], ["N", 0.1667, 0.8333, 0.5234], ["N", 0.0, 0.0, 0.5234], ["N", 0.1667, 0.3333, 0.5234], ["N", 0.3333, 0.6667, 0.5234], ["N", 0.3333, 0.1667, 0.5234], ["N", 0.5, 0.5, 0.5234], ["N", 0.6667, 0.8333, 0.5234], ["N", 0.5, 0.0, 0.5234], ["N", 0.6667, 0.3333, 0.5234], ["N", 0.8333, 0.6667, 0.5234], ["N", 0.8333, 0.1667, 0.5234], ["Ga", 0.0, 0.5, 0.4821], ["Ga", 0.1667, 0.8333, 0.4821], ["Ga", 0.0, 0.0, 0.4821], ["Ga", 0.1667, 0.3333, 0.4821], ["Ga", 0.3333, 0.6667, 0.4821], ["Ga", 0.3333, 0.1667, 0.4821], ["Ga", 0.5, 0.5, 0.4821], ["Ga", 0.6667, 0.8333, 0.4821], ["Ga", 0.5, 0.0, 0.4821], ["Ga", 0.6667, 0.3333, 0.4821], ["Ga", 0.8333, 0.6667, 0.4821], ["Ga", 0.8333, 0.1667, 0.4821], ["N", 0.1667, 0.6667, 0.4686], ["N", 0.3333, 1.0, 0.4686], ["N", 0.1667, 0.1667, 0.4686], ["N", 0.3333, 0.5, 0.4686], ["N", 0.5, 0.8333, 0.4686], ["N", 0.5, 0.3333, 0.4686], ["N", 0.6667, 0.6667, 0.4686], ["N", 0.8333, 1.0, 0.4686], ["N", 0.6667, 0.1667, 0.4686], ["N", 0.8333, 0.5, 0.4686], ["N", 0.0, 0.8333, 0.4686], ["N", 1.0, 0.3333, 0.4686], ["Ga", 0.1667, 0.6667, 0.4274], ["Ga", 0.3333, 1.0, 0.4274], ["Ga", 0.1667, 0.1667, 0.4274], ["Ga", 0.3333, 0.5, 0.4274], ["Ga", 0.5, 0.8333, 0.4274], ["Ga", 0.5, 0.3333, 0.4274], ["Ga", 0.6667, 0.6667, 0.4274], ["Ga", 0.8333, 1.0, 0.4274], ["Ga", 0.6667, 0.1667, 0.4274], ["Ga", 0.8333, 0.5, 0.4274], ["Ga", 0.0, 0.8333, 0.4274], ["Ga", 1.0, 0.3333, 0.4274], ["N", 0.0, 0.5, 0.4139], ["N", 0.1667, 0.8333, 0.4139], ["N", 0.0, 0.0, 0.4139], ["N", 0.1667, 0.3333, 0.4139], ["N", 0.3333, 0.6667, 0.4139], ["N", 0.3333, 0.1667, 0.4139], ["N", 0.5, 0.5, 0.4139], ["N", 0.6667, 0.8333, 0.4139], ["N", 0.5, 0.0, 0.4139], ["N", 0.6667, 0.3333, 0.4139], ["N", 0.8333, 0.6667, 0.4139], ["N", 0.8333, 0.1667, 0.4139], ["Ga", 0.0, 0.5, 0.3726], ["Ga", 0.1667, 0.8333, 0.3726], ["Ga", 0.0, 0.0, 0.3726], ["Ga", 0.1667, 0.3333, 0.3726], ["Ga", 0.3333, 0.6667, 0.3726], ["Ga", 0.3333, 0.1667, 0.3726], ["Ga", 0.5, 0.5, 0.3726], ["Ga", 0.6667, 0.8333, 0.3726], ["Ga", 0.5, 0.0, 0.3726], ["Ga", 0.6667, 0.3333, 0.3726], ["Ga", 0.8333, 0.6667, 0.3726], ["Ga", 0.8333, 0.1667, 0.3726], ["N", 0.1667, 0.6667, 0.3591], ["N", 0.3333, 1.0, 0.3591], ["N", 0.1667, 0.1667, 0.3591], ["N", 0.3333, 0.5, 0.3591], ["N", 0.5, 0.8333, 0.3591], ["N", 0.5, 0.3333, 0.3591], ["N", 0.6667, 0.6667, 0.3591], ["N", 0.8333, 1.0, 0.3591], ["N", 0.6667, 0.1667, 0.3591], ["N", 0.8333, 0.5, 0.3591], ["N", 0.0, 0.8333, 0.3591], ["N", 1.0, 0.3333, 0.3591], ["H", 0.3333, 1.0, 0.3376], ["H", 0.1667, 0.1667, 0.3376], ["H", 0.3333, 0.5, 0.3376], ["H", 0.5, 0.8333, 0.3376], ["H", 0.6667, 0.6667, 0.3376], ["H", 0.6667, 0.1667, 0.3376], ["H", 0.8333, 0.5, 0.3376], ["H", 0.0, 0.8333, 0.3376], ["H", 1.0, 0.3333, 0.3376], ["Ga", 0.0109, 0.5048, 0.9994], ["Ga", 0.1723, 0.8358, 0.9968], ["Ga", 0.9881, 0.9788, 0.999], ["Ga", 0.1724, 0.3322, 0.998], ["Ga", 0.3566, 0.6768, 0.0002], ["Ga", 0.3352, 0.1692, 0.9978], ["Ga", 0.5228, 0.5122, 0.9977], ["Ga", 0.6705, 0.8435, 0.0136], ["Ga", 0.5026, 0.0067, 0.9967], ["Ga", 0.6779, 0.3328, 0.9986], ["Ga", 0.8189, 0.6612, 0.9987], ["Ga", 0.8358, 0.1664, 0.9982], ["N", 0.1821, 0.6743, 0.0119], ["N", 0.3337, 0.0024, 0.0123], ["N", 0.1613, 0.159, 0.0111], ["N", 0.3432, 0.4987, 0.0113], ["N", 0.5041, 0.8462, 0.0157], ["N", 0.5059, 0.336, 0.0115], ["N", 0.669, 0.6752, 0.0175], ["N", 0.8418, 0.0071, 0.0159], ["N", 0.6705, 0.1655, 0.0138], ["N", 0.8412, 0.5052, 0.0129], ["N", 0.9992, 0.8205, 0.0125], ["N", 0.0063, 0.3341, 0.0124], ["Ga", 0.1682, 0.6685, 0.0537], ["Ga", 0.3333, 0.0002, 0.0535], ["Ga", 0.1663, 0.1657, 0.0534], ["Ga", 0.3346, 0.499, 0.0537], ["Ga", 0.4965, 0.8352, 0.0566], ["Ga", 0.5008, 0.333, 0.0535], ["Ga", 0.6669, 0.6642, 0.0574], ["Ga", 0.8388, 0.0055, 0.0567], ["Ga", 0.6668, 0.1661, 0.0541], ["Ga", 0.8344, 0.5004, 0.0541], ["Ga", 0.0002, 0.831, 0.054], ["Ga", 0.0008, 0.3334, 0.0539], ["N", 0.0, 0.5, 0.0683], ["N", 0.1667, 0.8333, 0.0683], ["N", 0.0, 0.0, 0.0683], ["N", 0.1667, 0.3333, 0.0683], ["N", 0.3333, 0.6667, 0.0683], ["N", 0.3333, 0.1667, 0.0683], ["N", 0.5, 0.5, 0.0683], ["N", 0.6667, 0.8333, 0.0683], ["N", 0.5, 0.0, 0.0683], ["N", 0.6667, 0.3333, 0.0683], ["N", 0.8333, 0.6667, 0.0683], ["N", 0.8333, 0.1667, 0.0683], ["Ga", 0.0, 0.5, 0.1095], ["Ga", 0.1667, 0.8333, 0.1095], ["Ga", 0.0, 0.0, 0.1095], ["Ga", 0.1667, 0.3333, 0.1095], ["Ga", 0.3333, 0.6667, 0.1095], ["Ga", 0.3333, 0.1667, 0.1095], ["Ga", 0.5, 0.5, 0.1095], ["Ga", 0.6667, 0.8333, 0.1095], ["Ga", 0.5, 0.0, 0.1095], ["Ga", 0.6667, 0.3333, 0.1095], ["Ga", 0.8333, 0.6667, 0.1095], ["Ga", 0.8333, 0.1667, 0.1095], ["N", 0.1667, 0.6667, 0.123], ["N", 0.3333, 1.0, 0.123], ["N", 0.1667, 0.1667, 0.123], ["N", 0.3333, 0.5, 0.123], ["N", 0.5, 0.8333, 0.123], ["N", 0.5, 0.3333, 0.123], ["N", 0.6667, 0.6667, 0.123], ["N", 0.8333, 1.0, 0.123], ["N", 0.6667, 0.1667, 0.123], ["N", 0.8333, 0.5, 0.123], ["N", 0.0, 0.8333, 0.123], ["N", 1.0, 0.3333, 0.123], ["Ga", 0.1667, 0.6667, 0.1643], ["Ga", 0.3333, 1.0, 0.1643], ["Ga", 0.1667, 0.1667, 0.1643], ["Ga", 0.3333, 0.5, 0.1643], ["Ga", 0.5, 0.8333, 0.1643], ["Ga", 0.5, 0.3333, 0.1643], ["Ga", 0.6667, 0.6667, 0.1643], ["Ga", 0.8333, 1.0, 0.1643], ["Ga", 0.6667, 0.1667, 0.1643], ["Ga", 0.8333, 0.5, 0.1643], ["Ga", 0.0, 0.8333, 0.1643], ["Ga", 1.0, 0.3333, 0.1643], ["N", 0.0, 0.5, 0.1778], ["N", 0.1667, 0.8333, 0.1778], ["N", 0.0, 0.0, 0.1778], ["N", 0.1667, 0.3333, 0.1778], ["N", 0.3333, 0.6667, 0.1778], ["N", 0.3333, 0.1667, 0.1778], ["N", 0.5, 0.5, 0.1778], ["N", 0.6667, 0.8333, 0.1778], ["N", 0.5, 0.0, 0.1778], ["N", 0.6667, 0.3333, 0.1778], ["N", 0.8333, 0.6667, 0.1778], ["N", 0.8333, 0.1667, 0.1778], ["Ga", 0.0, 0.5, 0.2191], ["Ga", 0.1667, 0.8333, 0.2191], ["Ga", 0.0, 0.0, 0.2191], ["Ga", 0.1667, 0.3333, 0.2191], ["Ga", 0.3333, 0.6667, 0.2191], ["Ga", 0.3333, 0.1667, 0.2191], ["Ga", 0.5, 0.5, 0.2191], ["Ga", 0.6667, 0.8333, 0.2191], ["Ga", 0.5, 0.0, 0.2191], ["Ga", 0.6667, 0.3333, 0.2191], ["Ga", 0.8333, 0.6667, 0.2191], ["Ga", 0.8333, 0.1667, 0.2191], ["N", 0.1667, 0.6667, 0.2326], ["N", 0.3333, 1.0, 0.2326], ["N", 0.1667, 0.1667, 0.2326], ["N", 0.3333, 0.5, 0.2326], ["N", 0.5, 0.8333, 0.2326], ["N", 0.5, 0.3333, 0.2326], ["N", 0.6667, 0.6667, 0.2326], ["N", 0.8333, 1.0, 0.2326], ["N", 0.6667, 0.1667, 0.2326], ["N", 0.8333, 0.5, 0.2326], ["N", 0.0, 0.8333, 0.2326], ["N", 1.0, 0.3333, 0.2326], ["H", 0.3333, 1.0, 0.2541], ["H", 0.1667, 0.1667, 0.2541], ["H", 0.3333, 0.5, 0.2541], ["H", 0.5, 0.8333, 0.2541], ["H", 0.6667, 0.6667, 0.2541], ["H", 0.6667, 0.1667, 0.2541], ["H", 0.8333, 0.5, 0.2541], ["H", 0.0, 0.8333, 0.2541], ["H", 1.0, 0.3333, 0.2541], ["O", 0.3667, 0.169, 0.7231], ["Y", 0.2041, 0.2197, 0.7252], ["O", 0.3041, 0.3249, 0.8702], ["O", 0.1854, 0.3273, 0.9566], ["Y", 0.9973, 0.6479, 0.6526], ["Al", 0.4668, 0.2825, 0.7501], ["Y", 0.5698, 0.2134, 0.8137], ["O", 0.0352, 0.6762, 0.8082], ["Y", 0.0528, 0.611, 0.8679], ["O", 0.8664, 0.0844, 0.8538], ["N", 0.1617, 0.3317, 0.6329], ["Y", 0.2455, 0.681, 0.8094], ["O", 0.3996, 0.515, 0.9129], ["Y", 0.9481, 0.95, 0.8708], ["O", 0.6233, 0.4192, 0.7362], ["O", 0.3724, 0.365, 0.7614], ["Y", 0.7016, 0.685, 0.6657], ["Al", 0.6797, 0.4308, 0.7008], ["Al", 0.0546, 0.9297, 0.7568], ["Y", 0.9838, 0.7915, 0.9295], ["O", 0.1519, 0.5572, 0.7336], ["N", 0.7167, 0.334, 0.9601], ["O", 0.3203, 0.1583, 0.9583], ["N", 0.591, 0.3987, 0.8565], ["N", 0.5025, 0.6803, 0.6868], ["O", 0.962, 0.3926, 0.7848], ["O", 0.5511, 0.407, 0.6765], ["O", 0.2644, 0.7729, 0.8499], ["Y", 0.3488, 0.509, 0.6588], ["Al", 0.0197, 0.9451, 0.69], ["O", 0.2494, 0.4203, 0.7016], ["O", 0.8934, 0.5404, 0.7524], ["O", 0.351, 0.6736, 0.6329], ["O", 0.0889, 0.8352, 0.6843], ["N", 0.3344, 0.1887, 0.6327], ["N", 0.8214, 0.1376, 0.9585], ["O", 0.8236, 0.5979, 0.6924], ["Al", 0.1751, 0.116, 0.8084], ["N", 0.6691, 0.5888, 0.9662], ["O", 0.1604, 0.8595, 0.7441], ["N", 0.8529, 0.9097, 0.6784], ["O", 0.4274, 0.8241, 0.7569], ["Y", 0.9148, 0.4068, 0.9287], ["O", 0.5967, 0.7015, 0.754], ["Al", 0.1631, 0.1717, 0.643], ["O", 0.3591, 0.2132, 0.8181], ["Y", 0.2567, 0.5489, 0.9408], ["Al", 0.7479, 0.5025, 0.8354], ["Al", 0.9117, 0.5233, 0.7895], ["N", 0.9029, 0.8126, 0.777], ["Y", 0.6221, 0.5761, 0.8911], ["N", 0.0861, 0.9636, 0.8322], ["O", 0.8311, 0.6655, 0.6312], ["O", 0.074, 0.5542, 0.6839], ["Y", 0.3836, 0.9771, 0.7351], ["O", 0.7768, 0.7899, 0.9083], ["O", 0.4438, 0.697, 0.9646], ["O", 0.4997, 0.0248, 0.6341], ["Y", 0.9549, 0.283, 0.8276], ["Y", 0.2948, 0.5197, 0.8723], ["O", 0.4419, 0.4958, 0.8192], ["O", 0.8657, 0.4392, 0.847], ["O", 0.1602, 0.1125, 0.6784], ["O", 0.5708, 0.8031, 0.8149], ["Al", 0.0022, 0.3246, 0.6432], ["O", 0.1726, 0.0908, 0.7716], ["Y", 0.6393, 0.9829, 0.8453], ["Al", 0.9531, 0.799, 0.8133], ["Y", 0.0377, 0.6682, 0.7193], ["Al", 0.8281, 0.9947, 0.647], ["Y", 0.6373, 0.8978, 0.7725], ["O", 0.7197, 0.0746, 0.7424], ["N", 0.4964, 0.0164, 0.9569], ["O", 0.5271, 0.6697, 0.8644], ["O", 0.9701, 0.4553, 0.6295], ["O", 0.8369, 0.5592, 0.9203], ["N", 0.913, 0.9068, 0.9619], ["Y", 0.7217, 0.6085, 0.7658], ["Y", 0.5743, 0.2277, 0.8878], ["O", 0.1467, 0.5002, 0.8366], ["O", 0.0781, 0.0814, 0.9055], ["O", 0.0609, 0.8107, 0.8858], ["O", 0.1692, 0.826, 0.6302], ["O", 0.7286, 0.2092, 0.9106], ["Y", 0.851, 0.0786, 0.7083], ["Al", 0.5948, 0.6697, 0.8308], ["O", 0.6812, 0.8483, 0.6309], ["O", 0.1816, 0.8629, 0.9559], ["O", 0.9988, 0.0323, 0.6292], ["O", 0.024, 0.2905, 0.7347], ["Al", 0.087, 0.4221, 0.7033], ["N", 0.5048, 0.0749, 0.852], ["Y", 0.406, 0.6326, 0.73], ["O", 0.9651, 0.2785, 0.6796], ["Al", 0.4206, 0.352, 0.8429], ["O", 0.8485, 0.1663, 0.6297], ["O", 0.3567, 0.0785, 0.9066], ["O", 0.4016, 0.9361, 0.691], ["Al", 0.6832, 0.4601, 0.9436], ["O", 0.6458, 0.3298, 0.6292], ["O", 0.5244, 0.173, 0.7661], ["Al", 0.6715, 0.155, 0.947], ["Y", 0.2917, 0.9918, 0.6597], ["Y", 0.6976, 0.2066, 0.6586], ["O", 0.0612, 0.5177, 0.9619], ["Y", 0.9967, 0.1189, 0.9438], ["Al", 0.5049, 0.3469, 0.6417], ["O", 0.2547, 0.5148, 0.779], ["N", 0.7783, 0.6905, 0.8348], ["O", 0.5496, 0.3817, 0.9174], ["O", 0.0147, 0.0017, 0.7255], ["Al", 0.3427, 0.0192, 0.9439], ["Y", 0.5006, 0.8494, 0.6616], ["Al", 0.0953, 0.4292, 0.7601], ["Y", 0.681, 0.7917, 0.9491], ["Al", 0.3082, 0.4015, 0.7931], ["O", 0.7176, 0.1252, 0.8086], ["Y", 0.7482, 0.285, 0.7502], ["Y", 0.3153, 0.2737, 0.9186], ["N", 0.1241, 0.5177, 0.9009], ["Y", 0.2668, 0.9633, 0.8629], ["O", 0.7073, 0.0299, 0.6727], ["O", 0.7231, 0.2965, 0.7022], ["O", 0.5079, 0.5023, 0.6299], ["O", 0.1471, 0.2654, 0.8084], ["N", 0.7252, 0.4432, 0.7977]]}, "structure_after_r2scan": {"lattice_angstrom": [[9.567, 5.524, 0.0], [-9.567, 5.524, 0.0], [0.0, 0.0, 47.419]], "sites_fractional": [["Ga", 0.9939, 0.4921, 0.5905], ["Ga", 0.1647, 0.8316, 0.5918], ["Ga", 0.9965, 0.9997, 0.5904], ["Ga", 0.1669, 0.3334, 0.5926], ["Ga", 0.3307, 0.666, 0.5943], ["Ga", 0.3308, 0.1663, 0.5926], ["Ga", 0.4982, 0.5019, 0.5906], ["Ga", 0.6616, 0.8314, 0.5916], ["Ga", 0.496, 0.0027, 0.5948], ["Ga", 0.6646, 0.3345, 0.5907], ["Ga", 0.8292, 0.6666, 0.5927], ["Ga", 0.8316, 0.1635, 0.5894], ["N", 0.163, 0.6622, 0.5791], ["N", 0.3316, 0.9998, 0.5789], ["N", 0.1652, 0.1665, 0.5779], ["N", 0.3311, 0.5012, 0.5786], ["N", 0.4956, 0.8354, 0.5797], ["N", 0.4973, 0.3336, 0.5778], ["N", 0.6647, 0.6674, 0.5781], ["N", 0.8285, 0.9963, 0.5773], ["N", 0.6641, 0.1656, 0.5789], ["N", 0.8313, 0.5006, 0.5781], ["N", 0.9975, 0.8326, 0.5786], ["N", 0.9991, 0.3297, 0.5774], ["Ga", 0.1669, 0.6662, 0.5375], ["Ga", 0.3336, 0.0004, 0.5376], ["Ga", 0.1671, 0.1672, 0.5371], ["Ga", 0.3327, 0.5004, 0.5373], ["Ga", 0.4989, 0.8339, 0.538], ["Ga", 0.4991, 0.3331, 0.5369], ["Ga", 0.6668, 0.6669, 0.537], ["Ga", 0.8327, 0.9991, 0.5365], ["Ga", 0.6654, 0.1658, 0.5372], ["Ga", 0.8331, 0.5005, 0.537], ["Ga", 0.9997, 0.833, 0.5373], ["Ga", 0.0007, 0.3331, 0.5365], ["N", 0.0, 0.5, 0.5234], ["N", 0.1667, 0.8333, 0.5234], ["N", 0.0, 0.0, 0.5234], ["N", 0.1667, 0.3333, 0.5234], ["N", 0.3333, 0.6667, 0.5234], ["N", 0.3333, 0.1667, 0.5234], ["N", 0.5, 0.5, 0.5234], ["N", 0.6667, 0.8333, 0.5234], ["N", 0.5, 0.0, 0.5234], ["N", 0.6667, 0.3333, 0.5234], ["N", 0.8333, 0.6667, 0.5234], ["N", 0.8333, 0.1667, 0.5234], ["Ga", 0.0, 0.5, 0.4821], ["Ga", 0.1667, 0.8333, 0.4821], ["Ga", 0.0, 0.0, 0.4821], ["Ga", 0.1667, 0.3333, 0.4821], ["Ga", 0.3333, 0.6667, 0.4821], ["Ga", 0.3333, 0.1667, 0.4821], ["Ga", 0.5, 0.5, 0.4821], ["Ga", 0.6667, 0.8333, 0.4821], ["Ga", 0.5, 0.0, 0.4821], ["Ga", 0.6667, 0.3333, 0.4821], ["Ga", 0.8333, 0.6667, 0.4821], ["Ga", 0.8333, 0.1667, 0.4821], ["N", 0.1667, 0.6667, 0.4686], ["N", 0.3333, 1.0, 0.4686], ["N", 0.1667, 0.1667, 0.4686], ["N", 0.3333, 0.5, 0.4686], ["N", 0.5, 0.8333, 0.4686], ["N", 0.5, 0.3333, 0.4686], ["N", 0.6667, 0.6667, 0.4686], ["N", 0.8333, 1.0, 0.4686], ["N", 0.6667, 0.1667, 0.4686], ["N", 0.8333, 0.5, 0.4686], ["N", 0.0, 0.8333, 0.4686], ["N", 1.0, 0.3333, 0.4686], ["Ga", 0.1667, 0.6667, 0.4274], ["Ga", 0.3333, 1.0, 0.4274], ["Ga", 0.1667, 0.1667, 0.4274], ["Ga", 0.3333, 0.5, 0.4274], ["Ga", 0.5, 0.8333, 0.4274], ["Ga", 0.5, 0.3333, 0.4274], ["Ga", 0.6667, 0.6667, 0.4274], ["Ga", 0.8333, 1.0, 0.4274], ["Ga", 0.6667, 0.1667, 0.4274], ["Ga", 0.8333, 0.5, 0.4274], ["Ga", 0.0, 0.8333, 0.4274], ["Ga", 1.0, 0.3333, 0.4274], ["N", 0.0, 0.5, 0.4139], ["N", 0.1667, 0.8333, 0.4139], ["N", 0.0, 0.0, 0.4139], ["N", 0.1667, 0.3333, 0.4139], ["N", 0.3333, 0.6667, 0.4139], ["N", 0.3333, 0.1667, 0.4139], ["N", 0.5, 0.5, 0.4139], ["N", 0.6667, 0.8333, 0.4139], ["N", 0.5, 0.0, 0.4139], ["N", 0.6667, 0.3333, 0.4139], ["N", 0.8333, 0.6667, 0.4139], ["N", 0.8333, 0.1667, 0.4139], ["Ga", 0.0, 0.5, 0.3726], ["Ga", 0.1667, 0.8333, 0.3726], ["Ga", 0.0, 0.0, 0.3726], ["Ga", 0.1667, 0.3333, 0.3726], ["Ga", 0.3333, 0.6667, 0.3726], ["Ga", 0.3333, 0.1667, 0.3726], ["Ga", 0.5, 0.5, 0.3726], ["Ga", 0.6667, 0.8333, 0.3726], ["Ga", 0.5, 0.0, 0.3726], ["Ga", 0.6667, 0.3333, 0.3726], ["Ga", 0.8333, 0.6667, 0.3726], ["Ga", 0.8333, 0.1667, 0.3726], ["N", 0.1667, 0.6667, 0.3591], ["N", 0.3333, 1.0, 0.3591], ["N", 0.1667, 0.1667, 0.3591], ["N", 0.3333, 0.5, 0.3591], ["N", 0.5, 0.8333, 0.3591], ["N", 0.5, 0.3333, 0.3591], ["N", 0.6667, 0.6667, 0.3591], ["N", 0.8333, 1.0, 0.3591], ["N", 0.6667, 0.1667, 0.3591], ["N", 0.8333, 0.5, 0.3591], ["N", 0.0, 0.8333, 0.3591], ["N", 1.0, 0.3333, 0.3591], ["H", 0.3333, 1.0, 0.3376], ["H", 0.1667, 0.1667, 0.3376], ["H", 0.3333, 0.5, 0.3376], ["H", 0.5, 0.8333, 0.3376], ["H", 0.6667, 0.6667, 0.3376], ["H", 0.6667, 0.1667, 0.3376], ["H", 0.8333, 0.5, 0.3376], ["H", 0.0, 0.8333, 0.3376], ["H", 1.0, 0.3333, 0.3376], ["Ga", 0.009, 0.503, 0.999], ["Ga", 0.1693, 0.8341, 0.9969], ["Ga", 0.9852, 0.977, 0.9985], ["Ga", 0.1693, 0.3291, 0.9978], ["Ga", 0.3539, 0.6747, 0.9996], ["Ga", 0.333, 0.1672, 0.9983], ["Ga", 0.5198, 0.5092, 0.9981], ["Ga", 0.6702, 0.8429, 0.0129], ["Ga", 0.5006, 0.0055, 0.9969], ["Ga", 0.6763, 0.3313, 0.9988], ["Ga", 0.8158, 0.6586, 0.9986], ["Ga", 0.8342, 0.1653, 0.9985], ["N", 0.1802, 0.6727, 0.0116], ["N", 0.3317, 0.0004, 0.0125], ["N", 0.1595, 0.1573, 0.0112], ["N", 0.3405, 0.4967, 0.0111], ["N", 0.5028, 0.8437, 0.0152], ["N", 0.5042, 0.3339, 0.0119], ["N", 0.6671, 0.6741, 0.0175], ["N", 0.8407, 0.0059, 0.0159], ["N", 0.6685, 0.1639, 0.014], ["N", 0.8401, 0.5042, 0.0128], ["N", 0.9968, 0.8192, 0.0124], ["N", 0.0053, 0.3335, 0.0125], ["Ga", 0.168, 0.6682, 0.0535], ["Ga", 0.3329, 0.9999, 0.0536], ["Ga", 0.1658, 0.1655, 0.0534], ["Ga", 0.3341, 0.4986, 0.0535], ["Ga", 0.4964, 0.8351, 0.0562], ["Ga", 0.5006, 0.3327, 0.0535], ["Ga", 0.6669, 0.6645, 0.0573], ["Ga", 0.8384, 0.0052, 0.0565], ["Ga", 0.6665, 0.166, 0.0542], ["Ga", 0.8345, 0.5005, 0.054], ["Ga", 0.9999, 0.8307, 0.0538], ["Ga", 0.0008, 0.3334, 0.0538], ["N", 0.0, 0.5, 0.0683], ["N", 0.1667, 0.8333, 0.0683], ["N", 0.0, 0.0, 0.0683], ["N", 0.1667, 0.3333, 0.0683], ["N", 0.3333, 0.6667, 0.0683], ["N", 0.3333, 0.1667, 0.0683], ["N", 0.5, 0.5, 0.0683], ["N", 0.6667, 0.8333, 0.0683], ["N", 0.5, 0.0, 0.0683], ["N", 0.6667, 0.3333, 0.0683], ["N", 0.8333, 0.6667, 0.0683], ["N", 0.8333, 0.1667, 0.0683], ["Ga", 0.0, 0.5, 0.1095], ["Ga", 0.1667, 0.8333, 0.1095], ["Ga", 0.0, 0.0, 0.1095], ["Ga", 0.1667, 0.3333, 0.1095], ["Ga", 0.3333, 0.6667, 0.1095], ["Ga", 0.3333, 0.1667, 0.1095], ["Ga", 0.5, 0.5, 0.1095], ["Ga", 0.6667, 0.8333, 0.1095], ["Ga", 0.5, 0.0, 0.1095], ["Ga", 0.6667, 0.3333, 0.1095], ["Ga", 0.8333, 0.6667, 0.1095], ["Ga", 0.8333, 0.1667, 0.1095], ["N", 0.1667, 0.6667, 0.123], ["N", 0.3333, 1.0, 0.123], ["N", 0.1667, 0.1667, 0.123], ["N", 0.3333, 0.5, 0.123], ["N", 0.5, 0.8333, 0.123], ["N", 0.5, 0.3333, 0.123], ["N", 0.6667, 0.6667, 0.123], ["N", 0.8333, 1.0, 0.123], ["N", 0.6667, 0.1667, 0.123], ["N", 0.8333, 0.5, 0.123], ["N", 0.0, 0.8333, 0.123], ["N", 1.0, 0.3333, 0.123], ["Ga", 0.1667, 0.6667, 0.1643], ["Ga", 0.3333, 1.0, 0.1643], ["Ga", 0.1667, 0.1667, 0.1643], ["Ga", 0.3333, 0.5, 0.1643], ["Ga", 0.5, 0.8333, 0.1643], ["Ga", 0.5, 0.3333, 0.1643], ["Ga", 0.6667, 0.6667, 0.1643], ["Ga", 0.8333, 1.0, 0.1643], ["Ga", 0.6667, 0.1667, 0.1643], ["Ga", 0.8333, 0.5, 0.1643], ["Ga", 0.0, 0.8333, 0.1643], ["Ga", 1.0, 0.3333, 0.1643], ["N", 0.0, 0.5, 0.1778], ["N", 0.1667, 0.8333, 0.1778], ["N", 0.0, 0.0, 0.1778], ["N", 0.1667, 0.3333, 0.1778], ["N", 0.3333, 0.6667, 0.1778], ["N", 0.3333, 0.1667, 0.1778], ["N", 0.5, 0.5, 0.1778], ["N", 0.6667, 0.8333, 0.1778], ["N", 0.5, 0.0, 0.1778], ["N", 0.6667, 0.3333, 0.1778], ["N", 0.8333, 0.6667, 0.1778], ["N", 0.8333, 0.1667, 0.1778], ["Ga", 0.0, 0.5, 0.2191], ["Ga", 0.1667, 0.8333, 0.2191], ["Ga", 0.0, 0.0, 0.2191], ["Ga", 0.1667, 0.3333, 0.2191], ["Ga", 0.3333, 0.6667, 0.2191], ["Ga", 0.3333, 0.1667, 0.2191], ["Ga", 0.5, 0.5, 0.2191], ["Ga", 0.6667, 0.8333, 0.2191], ["Ga", 0.5, 0.0, 0.2191], ["Ga", 0.6667, 0.3333, 0.2191], ["Ga", 0.8333, 0.6667, 0.2191], ["Ga", 0.8333, 0.1667, 0.2191], ["N", 0.1667, 0.6667, 0.2326], ["N", 0.3333, 1.0, 0.2326], ["N", 0.1667, 0.1667, 0.2326], ["N", 0.3333, 0.5, 0.2326], ["N", 0.5, 0.8333, 0.2326], ["N", 0.5, 0.3333, 0.2326], ["N", 0.6667, 0.6667, 0.2326], ["N", 0.8333, 1.0, 0.2326], ["N", 0.6667, 0.1667, 0.2326], ["N", 0.8333, 0.5, 0.2326], ["N", 0.0, 0.8333, 0.2326], ["N", 1.0, 0.3333, 0.2326], ["H", 0.3333, 1.0, 0.2541], ["H", 0.1667, 0.1667, 0.2541], ["H", 0.3333, 0.5, 0.2541], ["H", 0.5, 0.8333, 0.2541], ["H", 0.6667, 0.6667, 0.2541], ["H", 0.6667, 0.1667, 0.2541], ["H", 0.8333, 0.5, 0.2541], ["H", 0.0, 0.8333, 0.2541], ["H", 1.0, 0.3333, 0.2541], ["O", 0.3492, 0.1514, 0.7232], ["Y", 0.1896, 0.2066, 0.7254], ["O", 0.2899, 0.3043, 0.8718], ["O", 0.179, 0.3189, 0.9562], ["Y", 0.99, 0.6419, 0.6529], ["Al", 0.4499, 0.2648, 0.7502], ["Y", 0.551, 0.1863, 0.814], ["O", 0.0167, 0.6553, 0.8078], ["Y", 0.051, 0.604, 0.8642], ["O", 0.848, 0.0682, 0.853], ["N", 0.1552, 0.3255, 0.6332], ["Y", 0.2539, 0.6798, 0.8062], ["O", 0.3941, 0.5042, 0.913], ["Y", 0.9255, 0.9289, 0.8694], ["O", 0.6059, 0.4031, 0.7365], ["O", 0.3565, 0.345, 0.7625], ["Y", 0.6938, 0.6783, 0.6659], ["Al", 0.6637, 0.4178, 0.7013], ["Al", 0.0376, 0.9147, 0.7565], ["Y", 0.986, 0.8011, 0.9273], ["O", 0.1343, 0.5421, 0.7342], ["N", 0.7153, 0.3325, 0.9605], ["O", 0.3175, 0.1541, 0.959], ["N", 0.5762, 0.3789, 0.8569], ["N", 0.4934, 0.6719, 0.6877], ["O", 0.944, 0.3675, 0.7857], ["O", 0.5335, 0.3915, 0.6771], ["O", 0.2552, 0.7716, 0.8457], ["Y", 0.3424, 0.5007, 0.6597], ["Al", 0.0085, 0.9358, 0.6901], ["O", 0.2374, 0.4102, 0.7024], ["O", 0.8764, 0.5141, 0.7524], ["O", 0.3451, 0.6653, 0.633], ["O", 0.0766, 0.825, 0.6846], ["N", 0.3261, 0.181, 0.633], ["N", 0.819, 0.1365, 0.9592], ["O", 0.8079, 0.5849, 0.6928], ["Al", 0.1551, 0.094, 0.809], ["N", 0.6619, 0.5822, 0.9668], ["O", 0.1429, 0.8447, 0.7438], ["N", 0.8421, 0.9005, 0.6784], ["O", 0.3954, 0.8055, 0.7624], ["Y", 0.9109, 0.4091, 0.9277], ["O", 0.5707, 0.6811, 0.7561], ["Al", 0.155, 0.1641, 0.6433], ["O", 0.3348, 0.1732, 0.8224], ["Y", 0.2506, 0.5405, 0.9401], ["Al", 0.7299, 0.479, 0.8346], ["Al", 0.8952, 0.5006, 0.7897], ["N", 0.8849, 0.7903, 0.7755], ["Y", 0.6123, 0.5619, 0.891], ["N", 0.0601, 0.9395, 0.8315], ["O", 0.8253, 0.6598, 0.6313], ["O", 0.0604, 0.5428, 0.6844], ["Y", 0.3656, 0.9604, 0.736], ["O", 0.7631, 0.7781, 0.9072], ["O", 0.4372, 0.6915, 0.9638], ["O", 0.4927, 0.0181, 0.6346], ["Y", 0.951, 0.2764, 0.8294], ["Y", 0.285, 0.5021, 0.8719], ["O", 0.4221, 0.4673, 0.82], ["O", 0.8563, 0.4247, 0.8462], ["O", 0.149, 0.1035, 0.6786], ["O", 0.5296, 0.7681, 0.8148], ["Al", 0.995, 0.3186, 0.6435], ["O", 0.1542, 0.0737, 0.7723], ["Y", 0.6168, 0.9552, 0.8453], ["Al", 0.934, 0.7761, 0.812], ["Y", 0.0171, 0.6518, 0.7201], ["Al", 0.8194, 0.9877, 0.6472], ["Y", 0.6143, 0.8853, 0.7741], ["O", 0.6929, 0.0528, 0.7416], ["N", 0.4946, 0.0169, 0.9571], ["O", 0.5155, 0.6538, 0.8644], ["O", 0.9653, 0.4505, 0.6295], ["O", 0.8314, 0.5605, 0.9211], ["N", 0.9046, 0.9033, 0.9619], ["Y", 0.699, 0.589, 0.7674], ["Y", 0.5639, 0.2113, 0.8886], ["O", 0.1444, 0.4913, 0.836], ["O", 0.0514, 0.0402, 0.906], ["O", 0.054, 0.7955, 0.8836], ["O", 0.163, 0.8209, 0.6305], ["O", 0.7266, 0.2073, 0.9111], ["Y", 0.8346, 0.0642, 0.709], ["Al", 0.5713, 0.645, 0.8301], ["O", 0.6738, 0.8425, 0.6307], ["O", 0.1762, 0.8608, 0.9562], ["O", 0.9913, 0.0259, 0.6294], ["O", 0.0075, 0.2751, 0.7346], ["Al", 0.0732, 0.4102, 0.7037], ["N", 0.4973, 0.0581, 0.8536], ["Y", 0.3884, 0.617, 0.7304], ["O", 0.9541, 0.2688, 0.6796], ["Al", 0.4025, 0.3251, 0.844], ["O", 0.8417, 0.1601, 0.6297], ["O", 0.345, 0.0698, 0.9072], ["O", 0.3876, 0.9203, 0.6918], ["Al", 0.6801, 0.4572, 0.9441], ["O", 0.6395, 0.3249, 0.6296], ["O", 0.5031, 0.1537, 0.7662], ["Al", 0.6708, 0.1543, 0.9475], ["Y", 0.2822, 0.9834, 0.6609], ["Y", 0.6898, 0.1987, 0.6588], ["O", 0.0577, 0.5124, 0.9616], ["Y", 0.9861, 0.113, 0.9425], ["Al", 0.4964, 0.3389, 0.6419], ["O", 0.2372, 0.494, 0.7783], ["N", 0.7539, 0.6651, 0.8321], ["O", 0.5448, 0.3727, 0.9182], ["O", 0.0013, 0.9911, 0.7256], ["Al", 0.3382, 0.0148, 0.9443], ["Y", 0.4907, 0.8401, 0.6622], ["Al", 0.0758, 0.412, 0.7603], ["Y", 0.6727, 0.7802, 0.9486], ["Al", 0.2896, 0.3832, 0.7935], ["O", 0.676, 0.0769, 0.806], ["Y", 0.7274, 0.2669, 0.7506], ["Y", 0.3141, 0.2674, 0.9198], ["N", 0.1182, 0.5088, 0.8996], ["Y", 0.254, 0.9566, 0.8613], ["O", 0.6985, 0.0213, 0.6726], ["O", 0.7073, 0.2836, 0.7022], ["O", 0.5019, 0.4956, 0.6302], ["O", 0.1353, 0.2476, 0.8102], ["N", 0.7067, 0.4141, 0.7975]]}, "definitions": "The barrier for holes is the channel's valence edge less the insulator's, and that for electrons is the insulator's conduction edge less the channel's. By our own rule, the glass's valence edge passes over one filled level for every 20 anions, which in oxides usually puts it 0.2 to 0.7 eV under the highest, and with nitrogen can put it further. Its conduction edge passes over up to as many empty levels that are spread over fewer than ten atoms.", "run_times": ["r²SCAN and HSE06 on the channel's crystal (4 atoms): 11 s on 16 vCPUs (Intel Xeon).", "melt, quench and vibrations of the glass with PET-MAD, 6 runs (111 atoms): 3,149 to 3,688 s each on 4 vCPUs (AMD EPYC).", "r²SCAN relaxation of the glass in the DFT code, 6 runs (111 atoms): 101 to 685 s each on 16 vCPUs (AMD EPYC, Intel Xeon).", "levels of the glass in the DFT code, once with HSE06 and twice with dielectric-dependent PBE0, 6 runs (111 atoms): 219 to 407 s each on 16 vCPUs (AMD EPYC, Intel Xeon).", "melt and quench of the insulator on the channel with PET-MAD, 10 runs (294 atoms): 663 to 2,223 s each on 16 vCPUs (AMD EPYC, Intel Xeon).", "r²SCAN relaxation of the stack in the DFT code, 10 runs (384 atoms): 368 to 1,001 s each on 16 vCPUs (AMD EPYC, Intel Xeon)."]}